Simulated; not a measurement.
{"formula": "LaCr6S8", "space_group": "R-3", "property": "surface energy and work function", "of": {"face": "(1 1 -2 0)", "termination": "S, with CrS at 1.05 Å beneath it as cut"}, "method": {"name": "r²SCAN on a slab", "program": "dft", "known_error": "In our r²SCAN tests on four faces of Fe and Ni, work functions were 0.25 to 1.0 eV too low, and Fe's mean surface energy matched measurement; other magnets' are untested."}, "notes": ["The slab was started in the crystal's magnetic order, and no other was tried at the face.", "The surface stress is rough: in our test on one face of a metal, it went from 0.8 to 1.9 N/m with the mesh and the thickness.", "The moments are sizes, for each element's outermost atoms, however deep those lie. Each is within a sphere whose radius is about 0.4 of its atom's shortest bond, so a change in that bond at the face changes the value by that alone.", "The cut isn't flat, but goes round some atoms.", "The slab is bare and stoichiometric. A learned potential (PET-OMat) chose its cut and starting positions, from which r²SCAN relaxed it. A reconstruction may have been missed, and no other thickness was tried.", "The remaining notes are on the crystal's structure and ground state.", "r²SCAN can give a metal moments that are too large, or that the real one lacks, and can choose the wrong order.", "r²SCAN's large moments on Cr made several metals' volumes over 5% too large in our tests.", "r²SCAN puts the magnetic metals Cr, Fe and Co too low in energy beside many of their compounds, so this crystal's energy above the hull may be too high."], "caution": "The crystal's structure or ground state is in some doubt; see the notes after the results.", "structure": {"cell": {"a": 9.191, "c": 11.4}, "sites": [["La", "3a", 0, 0, 0], ["Cr", "18f", 0.0218, 0.194, 0.3937], ["S", "6c", 0, 0, 0.2516], ["S", "18f", 0.0151, 0.3902, 0.2504]], "relaxed_in": "r²SCAN", "starting_structure": "a guess, made by putting other elements into another crystal's structure, and relaxing or resizing it with learned potentials", "slab": {"atoms": 90, "thickness_A": 13.8, "surface_cell": {"a": 9.34, "b": 12.91, "gamma": 89.5}}}, "values": {"surface_energy_J_per_m2": 0.53, "work_function_eV": 5.06, "tensile_surface_stress_averaged_over_directions_N_per_m": 0.9, "outer_atoms_move_out_from_slab_middle_A": {"S": 0.06}, "moment_within_spheres_of_topmost_atoms_μB": {"Cr": 3.14}, "their_moment_within_spheres_in_the_crystal_μB": {"Cr": 2.87}}, "ground_state": {"method": "r²SCAN", "program": "dft", "energy_above_hull_meV_per_atom": 37, "magnetic_order": "antiferromagnetic"}, "notes_on_the_results": {"notes": ["The cut breaks 6.6 Cr–S (2.43 to 2.44 Å), 6.6 La–S (3.11 to 3.13 Å) and 3.3 Cr–Cr (2.91 to 2.92 Å) bonds per nm², for the two new faces together.", "The remaining notes are on the crystal's structure and ground state.", "A non-collinear magnetic order, of which none was calculated, is likely to be lower.", "In its magnetic order, a distortion strains the crystal by up to 1.2% and shifts atoms by up to 0.08 Å, which is averaged out in the structure that is given.", "The ground state's bands, in r²SCAN, touch or overlap only slightly, and that functional can close a real gap."]}, "run_times": {"this_property": ["The learned potential PET-OMat, first guess at the structure, which DFT may not use (30 atoms): 8 s on 4 vCPUs (AMD EPYC).", "The learned potential PET-OMat, screening and relaxations of candidate slabs, 4 runs: from 84 s (at most 96 atoms, 1 face) to 6.6 min (at most 146 atoms, 7 faces) on 16 vCPUs (AMD EPYC), summing to 14 min.", "r²SCAN relaxation in a fixed cell, 3 runs (spin-polarised, cell with vacuum, 6 steps): from 2.0 min (90 atoms, 12 k-points) to 4.8 min (60 atoms, 16 k-points) on 16 vCPUs, summing to 11 min.", "r²SCAN single point, 6 runs (spin-polarised): from 2.1 min to 10 min (both of those: 90 atoms, 30 k-points, cell with vacuum) on 16 vCPUs, summing to 33 min.", "Together these used 15 vCPU-hours.", "These runs were for 3 cuts of its faces together."]}}